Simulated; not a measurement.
{"title": "the first reaction of F• near the Ge–Ge back bond of (*Ge)(*GeF)GeF₂, on Ge(110), with one F on each top Ge atom (after 1 F₂)", "sort": "an etchant's first reaction at a bond", "process": "chemical etching, by neutral molecules or atoms in a vacuum, with no ions, light or solvent", "equation": "the surface + F(g) → F (on the site's own Ge49), with the surface's Ge49–Ge57 parted", "notation": "A star marks an atom that is bound to the rest of the solid, a dot a dangling bond, and (g) one molecule or atom in the gas.", "surface": "Ge(110), with one F on each top Ge atom. It was made from the H-ended face, with F in place of each H. The surface had already been through (*Ge)(*GeF)₂GeF + F₂(g) → (*Ge)(*GeF)GeF₂ + *GeF₂. Each earlier step gave the lowest such product that a search found, whatever its barrier.", "molecules": ["F, fluorine atom"], "method": {"slab": "The slab was cut from the bulk crystal, with 5 atomic layers and an H-capped back. The lowest layer and its H are held. For this record DFT relaxed all but the 24 held atoms of the slab's 86 (Ge₆₀H₁₂F₁₄), in a periodic cell of 12.00 by 11.31 Å at 90° (1.36 nm²) that is 25 Å high.", "dft": "Plane-wave PAW DFT, with a cutoff of 570 eV (around which the plane waves fade out), a 2×2 mesh of k-points shifted from Γ by 0.5 and 0.5 of a step, Gaussian smearing of 0.01 eV and a dipole correction. Each gas is one molecule in a box, at the same cutoff. Structures were converged on r²SCAN+rVV10's own forces, to 0.03 eV/Å unless a doubt says otherwise, by our optimiser, in which a learned potential only chooses the next point. Each energy is then a single point with a search for lower electronic states, magnetic ones included. The values in HSE06-D3(BJ), rev-vdW-DF2 and RPBE are such single points on r²SCAN+rVV10's structures, and not those methods' own minima or saddles. RPBE has no dispersion term, so can put a state that dispersion binds, as it does a large adsorbed molecule, far too high.", "search": "Paths were searched with the potential PET-MAD (PET-MAD-S 1.6, learned from r²SCAN without spin), with D3(BJ) added. From 2 choices of reacting atoms it relaxed 101 poses with the bonds half made, tried to climb from 10 of them to saddles, and drove the bonds from 10 other starts, and found 5 paths, repeats included. The choices were of these sorts: at the reacting atom; at its neighbour. One of the lowest paths was then tried in DFT. A lower path, or another reaction altogether, may exist. Any barrier between the gas and the path's start wasn't searched for in DFT. Beside those counts, a second search from 28 new starts, with another learned potential, offered DFT one further path. Paths that begin after some other reaction were refused. That was so for 6 of the first search's tries, so another reaction may come first.", "clusters": "A value “on a cluster” is the slab's in HSE06-D3(BJ), plus the named method's less HSE06-D3(BJ)'s on H12F5Ge6, which is cut from each structure around the reacting atoms, with H on its 12 cut bonds. A gas is its own cluster. Those runs are the DFT code's, all-electron and scalar-relativistic, with the functionals in x2c-TZVPPall with added diffuse functions, and with no counterpoise correction. Whatever the cluster leaves out, such as most of a molecule's binding by dispersion, stays the hybrid's. As a test of the cut, the change from r²SCAN+rVV10 to HSE06-D3(BJ) in the reaction energy differs by 0.04 eV between cluster and slab, or 1% of that value.", "zero_point_terms": "They are harmonic, from the vibrations of 6 atoms at and around the reacting bonds, with all the others held.", "warnings": "The optimiser's points go through the program's interface for dynamics, which can warn of a trajectory's energy whenever the search jumps to an unrelated structure. A real change of electronic state at a given structure shows against its single point, and is then listed as a doubt."}, "known_errors": ["For five abstractions of H from silanes and germane by H or Br atoms in the gas, whose measured activation energies are 0.03 to 0.22 eV, r²SCAN+rVV10 and HSE06-D3(BJ) gave no barrier, and CCSD(T) on r²SCAN+rVV10's paths was 67% too low, so all missed our mark. The highest step of one atom's removal didn't predict the measured activation energies of eight whole etches of Si and SiO₂, and missed our mark. Three of those, all by halogens or their atoms, had a stage for which no path to a stable product was found, and the other five were off by 0.8 eV on average (about 80%).", "In a random 44 steps with a whole barrier, a harder search from another seed moved that by a mean 0.04 eV (3%), and lowered no highest saddle by over 0.05 eV, but in two it found only a barrier 0.3 or 0.5 eV (5 or 48%) higher. Of eight with a partial or stray path, it lowered one by 1.05 eV (75% of those barriers' mean). Of 11 with no barrier, it gave a saddle in one. ", "Energies are electronic ones, extrapolated to no smearing, with no zero-point, thermal or entropy terms and no spin–orbit coupling. They hold for this slab and coverage, and the slab's size wasn't varied for this case.", "A surface that earlier steps prepared may not be in its lowest form. ", "Only this bond was searched, so the etchant may react more easily at another. ", "An earlier step can leave the site far uphill, by up to 4 eV on diamond and SiC and about 1 eV on H-ended (110) faces of Si and Ge. The next step can relieve that strain, which may then be half or more of its reaction energy."], "doubts": ["Semilocal DFT spreads an unpaired electron too widely, which usually lowers a radical's barriers, and can remove them.", "Some of these results are doubtful; see the notes after them."], "reacting_bonds": {"mechanism_searched": "A search for the cleavage of just this bond found no path from the whole etchant and surface. So this one asked only for the radical's binding to either of its atoms, and the equation tells what followed. A further try then did find a path for that cleavage, which has a record of its own.", "how_the_search_began": "at the reacting atom", "bonds_to_form": ["Ge49–F87"]}, "outcome": "No barrier was found along this path. DFT followed it downhill to the reacted state. It starts 0.19 eV below the reactants apart, with the gas's nearest atom 3.2 Å from one of the surface's.", "values": [{"quantity": "barrier from the path's start to its end", "definition": "No saddle was found, in r²SCAN+rVV10. The other methods didn't test that.", "eV": {"r²SCAN+rVV10": 0.0}}, {"quantity": "reaction energy", "definition": "The energy of the path's end less that of the reactants apart. It's negative where the step releases energy. The product is the minimum in which this path ends, and may not be the lowest.", "eV": {"r²SCAN+rVV10": -3.31, "HSE06-D3(BJ)": -3.04, "rev-vdW-DF2": -3.4, "RPBE": -2.78, "ωB97M-V on a cluster": -3.22}, "agreement": "The slab's 3 methods with dispersion agree on the sign, and span 0.36 eV, or 11% of r²SCAN+rVV10's value. RPBE, without dispersion, has the same sign as r²SCAN+rVV10.", "zero_point_term_to_add_eV": {"r²SCAN+rVV10": 0.06}}], "states": {"about": "All of these are r²SCAN+rVV10's, unless a key names another method. An atom's number is its place in the cell, and a bonded neighbour is any atom within about 1.3 times the sum of the covalent radii, which at a saddle can be a mere contact. Energies count from the surface before the step, with any arriving gas far away. Bader's charges are left out where their basins were doubtful, and on a slab with covalent bonds between like atoms, where their signs can mislead. Löwdin's are on another scale, and are too positive by the electrons that their orbitals miss, as their mean shows. Atoms' moments are Hirshfeld's. A slab's gap and edges are those of the whole thin slab at its k-points, surface states and underside included, so they aren't the material's own. Those points omit Γ, so they can overstate even the slab's gap, and serve only to compare states. The dipole is the whole cell's, and is positive where its positive end is on top.", "in_order": [{"state": "the surface before the step", "is": "a minimum", "bonded_neighbours_Å": {"Ge49": "F73 1.74, F85 1.75, Ge45 2.43, Ge57 2.46"}, "loewdin_charges_e": {"Ge49": 1.02, "mean of all atoms": 0.03}, "gap_eV": {"r²SCAN+rVV10": 2.02, "HSE06-D3(BJ)": 2.41}, "band_edges_from_the_vacuum_eV": {"r²SCAN+rVV10": {"highest_filled": -7.6, "lowest_empty": -5.59}, "HSE06-D3(BJ)": {"highest_filled": -7.91, "lowest_empty": -5.49}}, "dipole_e_Å": -1.99}, {"state": "the arriving gas", "is": "an atom of F", "bonded_neighbours_Å": {"F87": "none"}, "loewdin_charges_e": {"F87": 0.0, "mean of all atoms": 0.0}, "moments_muB": {"molecule": 1.0, "F87": 1.0}}, {"state": "the path's start", "is": "no minimum, but the point from which DFT's free relaxation began, as the potential's search placed it", "energy_eV": -0.19, "lengths_Å": {"Ge49–F87": 3.44}}, {"state": "the path's end", "is": "a minimum", "energy_eV": -3.31, "lengths_Å": {"Ge49–F87": 1.72}, "bonded_neighbours_Å": {"Ge49": "F87 1.72, F85 1.73, F73 1.76, F86 2.29, Ge45 2.45", "F87": "Ge49 1.72"}, "loewdin_charges_e": {"Ge49": 1.43, "F87": -0.42, "mean of all atoms": 0.03}, "moments_muB": {"cell": 1.0, "Ge57": 0.38}, "gap_eV": {"r²SCAN+rVV10": 0.8, "HSE06-D3(BJ)": 1.16}, "dipole_e_Å": -2.0, "other_bonds_since_the_reactants": "Ge49–Ge57 parted"}]}, "structures": {"about": "Positions in Å of the reacting groups and the atoms that hold them, with the vacuum along +z. The minima and saddles are r²SCAN+rVV10's. The slab is periodic in its plane, so two bonded atoms may be printed a cell apart.", "the path's start": "Ge45 6.00 -0.05 13.18; Ge49 6.31 1.02 15.37; Ge57 7.97 2.84 15.32; F73 7.17 -0.28 16.15; F85 4.77 0.85 16.15; F86 5.22 3.37 16.07; F87 6.47 1.76 18.73", "the path's end": "Ge45 6.03 -0.14 13.23; Ge49 5.91 0.33 15.64; Ge57 8.00 2.78 15.16; F73 6.05 -1.36 16.11; F85 4.35 0.58 16.34; F86 5.45 2.52 15.14; F87 7.01 1.01 16.78"}, "notes_on_the_results": {"doubts": ["By the path's end, Ge49–Ge57 parted too. The search didn't ask for that, and the energies include it."]}, "run_times": ["r²SCAN+rVV10 relaxation, with the learned potential PET-MAD choosing the steps, 12 runs (84 to 87 atoms): 72 to 3,222 s each on 16 vCPUs (AMD EPYC, AMD EPYC 9755, Intel Xeon, Intel Xeon 6975P-C, Intel Xeon Platinum 8488C).", "r²SCAN+rVV10 single point, with a search for lower electronic states, 16 runs (84 to 87 atoms): 170 to 4,391 s each on 16 vCPUs (AMD EPYC, AMD EPYC 9755, Intel Xeon, Intel Xeon 6975P-C).", "search for the lowest product with the learned potential PET-MAD and D3(BJ), 2 runs (86 to 87 atoms): 184 to 337 s each on 16 vCPUs (AMD EPYC).", "r²SCAN+rVV10 relaxation of a molecule in the DFT code, with the learned potential PET-MAD choosing the steps, 2 runs (1 to 2 atoms): 16 to 19 s each on 8 vCPUs (AMD EPYC).", "r²SCAN+rVV10 single point of a molecule in the DFT code, with a search for lower electronic states, 2 runs (1 to 2 atoms): 18 to 22 s each on 8 vCPUs (AMD EPYC).", "relaxations with the learned potential PET-MAD and D3(BJ) (86 atoms): 174 s on 8 vCPUs (AMD EPYC).", "search for the step's paths with the learned potential PET-MAD and D3(BJ), 2 runs (87 atoms): 1,159 to 2,322 s each on 16 vCPUs (AMD EPYC).", "starts for a second search with the learned potential PET-MAD and D3(BJ), 2 runs (87 atoms): 155 to 172 s each on 8 vCPUs (AMD EPYC).", "searches for saddles and their ends with a learned potential, and not DFT, 2 runs (87 atoms): 74 to 101 s each on one shared H100.", "r²SCAN+rVV10 search for saddles and their ends in the DFT code, with the learned potential PET-MAD choosing the steps, 2 runs (87 atoms): 8,877 to 10,234 s each on 16 vCPUs (Intel Xeon).", "rev-vdW-DF2 single point of a molecule in the DFT code, with a search for lower electronic states (1 atoms): 17 s on 8 vCPUs (AMD EPYC).", "RPBE single point of a molecule in the DFT code, with a search for lower electronic states (1 atoms): 8 s on 8 vCPUs (AMD EPYC).", "HSE06-D3(BJ) single point of a molecule in the DFT code, with a search for lower electronic states (1 atoms): 10 s on 8 vCPUs (AMD EPYC).", "rev-vdW-DF2 single point, with a search for lower electronic states, 4 runs (86 to 87 atoms): 131 to 392 s each on 16 vCPUs (AMD EPYC 9755, Intel Xeon, Intel Xeon 6975P-C).", "RPBE single point, with a search for lower electronic states, 4 runs (86 to 87 atoms): 217 to 234 s each on 16 vCPUs (AMD EPYC 9755, Intel Xeon, Intel Xeon 6975P-C).", "HSE06-D3(BJ) single point, with a search for lower electronic states, 4 runs (86 to 87 atoms): 27 to 31 s each on one H100.", "r²SCAN+rVV10 force constants by finite differences in the DFT code, 5 runs (86 to 87 atoms): 673 to 4,353 s each on 16 vCPUs (AMD EPYC, Intel Xeon, Intel Xeon 6975P-C).", "r²SCAN+rVV10 force constants by finite differences in the DFT code (1 atoms): 24 s on 8 vCPUs (AMD EPYC).", "single points on a second search's paths with the learned potential PET-MAD and D3(BJ) (87 atoms): 28 s on 4 vCPUs (AMD EPYC).", "single points of a molecule or a capped cluster in HSE06-D3(BJ), ωB97M-V, r²SCAN+rVV10, in a triple-zeta basis, in the DFT code, 7 runs (1 to 26 atoms): 3 to 97 s each on 8 vCPUs (AMD EPYC, AMD EPYC 9755, Intel Xeon, Intel Xeon 6975P-C).", "search for open lines to the bond with the learned potential PET-MAD and D3(BJ) (87 atoms): 495 s on 16 vCPUs (Intel Xeon).", "r²SCAN+rVV10 search for a direct attack in the DFT code, with the learned potential PET-MAD choosing the steps, 5 runs (87 atoms): 3,809 to 16,697 s each on 16 vCPUs (AMD EPYC, Intel Xeon).", "first guesses at the step's saddles with the learned potential PET-MAD and D3(BJ) (87 atoms): 251 s on 16 vCPUs (AMD EPYC).", "relaxations with a learned potential, and not DFT (87 atoms): 37 s on one shared H100.", "checks of the proposed structures with the learned potential PET-MAD and D3(BJ) (87 atoms): 22 s on 8 vCPUs (AMD EPYC).", "search for an intact product with the learned potential PET-MAD and D3(BJ) (87 atoms): 554 s on 16 vCPUs (AMD EPYC)."]}